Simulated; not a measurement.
{"formula": "La2YAg5", "space_group": "I4/mmm", "property": "electric field gradients and quadrupole couplings", "method": {"name": "r²SCAN", "program": "dft", "known_error": "In our tests on 74 crystals, 83 quadrupole couplings of various elements lay typically 10% from the measured ones, and within 25% four times in five, though small ones can be far off."}, "notes": ["The gradients are for atoms at rest. Vzz is the tensor's principal value of largest size. A coupling is the size of eQVzz/h, for the isotope's tabulated quadrupole moment Q (Stone, IAEA, INDC(NDS)-0833, 2021). A site's number counts its element's sites in the structure's order."], "caution": "Some of these results are doubtful; see the notes after them.", "values": {"sites": {"La": {"Vzz_1e21_V_per_m2": -10.3, "asymmetry": 0.0, "Vzz_axis": "along c (towards a neighbouring Ag)", "isotope": "139La", "quadrupole_coupling_size_MHz": 51.2, "highest_NQR_line_MHz": 11.0}, "Y": {"Vzz_1e21_V_per_m2": -1.46, "asymmetry": 0.0}, "Ag1": {"Vzz_1e21_V_per_m2": 9.45, "asymmetry": 0.0}, "Ag2": {"Vzz_1e21_V_per_m2": 1.89, "asymmetry": 0.93}}}, "structure": {"cell": {"a": 5.157, "c": 14.552}, "sites": [["La", "4e", 0, 0, 0.2743], ["Y", "2a", 0, 0, 0], ["Ag", "2b", 0, 0, 0.5], ["Ag", "8g", 0, 0.5, 0.1062]], "relaxed_in": "r²SCAN", "starting_structure": "a calculated one from the Alexandria database"}, "ground_state": {"method": "r²SCAN", "program": "dft", "energy_above_hull_meV_per_atom": 100, "magnetic_order": "none"}, "notes_on_the_results": {"notes": ["At Y, Ag1 and Ag2, a coarser mesh of k-points may change the gradient by up to a quarter, or by 0.04 × 10²¹ V/m² where it is small.", "Where the asymmetry is near 1, Vzz's sign and axis say little."]}, "run_times": {"this_property": ["r²SCAN single point with electric field gradients (8 atoms, 2,048 k-points): 16 s on 16 vCPUs (Intel Xeon).", "r²SCAN single point with electric field gradients (8 atoms, 972 k-points): 45 s on 4 vCPUs (Intel Xeon).", "Together these used 7.3 vCPU-minutes."]}}